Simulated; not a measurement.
{"formula": "Ta3CP", "space_group": "Cmcm", "property": "Bader charges", "method": {"name": "r²SCAN, with Bader's analysis of the density", "program": "our DFT code", "known_error": "In our tests on over 100 crystals, our DFT code's and VASP's mean charges of an element differed by 0.01 e in the median, and by about 0.3 e at most, in perchlorates, where our DFT code's match a calculation with all the electrons."}, "notes": ["Sites are numbered by element in the order of the structure's list, and are given only where an element's atoms differ by 0.05 e or more.", "A Bader charge is not an oxidation state: in a salt it's usually smaller, and in an alloy it also counts how the atoms share the space.", "Our own script averages the atoms' charges, and gives any maximum of the density on a bond between two like atoms of a non-metal or metalloid to those atoms.", "Electrons between the atoms, as in an electride, count as an atom's unless the density has a maximum there.", "The values leave out spin–orbit coupling."], "structure": {"cell": {"a": 3.312, "b": 10.463, "c": 8.014}, "sites": [["Ta", "4c", 0, 0.0674, 0.25], ["Ta", "8f", 0, 0.3637, 0.0603], ["C", "4a", 0, 0, 0], ["P", "4c", 0, 0.7434, 0.25]], "relaxed_in": "r²SCAN", "starting_structure": "a calculated one from the Alexandria database"}, "values": {"mean_charges_e": {"Ta": 1.25, "C": -2.02, "P": -1.73}, "charges_of_unlike_sites_e": {"Ta1": 1.4, "Ta2": 1.17}, "mean_basin_volumes_Å3": {"Ta": 13.6, "C": 11.2, "P": 17.4}}, "ground_state": {"method": "r²SCAN", "program": "our DFT code", "energy_above_hull_meV_per_atom": 74, "magnetic_order": "none"}, "run_times": {"this_property": ["Our DFT code, r²SCAN single point with Bader charges (10 atoms, 600 k-points): 26 s on 4 vCPUs (AMD EPYC)."]}}